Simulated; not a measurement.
{"series": "A molecule breaks one of a surface atom's bonds (the etchant: Cl₂; the proton's relay: none; the surface: Si(100)-(2×1), with one H on each dimer atom; the site: 1; the atom's end groups: H; the atom's bonds to the solid: 3; the kind of bond: one to the solid)", "what_changes": "the bond", "about": "These values are gathered from the members' own records, and the series may have further members that aren't given here. A pair of members is compared in the methods that have both. The methods disagree on it if two put it in opposite orders, each by more than any stated margin, and it's otherwise too close to tell if one is within that margin. Signs are counted likewise. A percentage is null where the mean size is within the margin. Agreement between methods doesn't show that they're right.", "quantities": [{"quantity": "the adsorption energy, in eV", "methods_and_checks": ["Plane-wave PAW DFT on slabs in the DFT code, with no zero-point terms. A learned potential proposed the structures, r²SCAN+rVV10 converged them, and any other method is a single point on those. Where 17 saddles from the same search were set against experiments, mostly for small molecules on silicon and metals, r²SCAN+rVV10's energy from the gas was off by 0.38 eV on average (70% of their mean size), and too low in 16. Against seven measured activation energies of eliminations from silanes, halodisilanes and germanes in the gas, r²SCAN+rVV10 with zero-point terms was off by 0.18 eV on average (8%), and missed our mark on the changes between like reactions (0.28 eV off, or about 100% of their mean size). On those molecules ωB97M-V (7%) and CCSD(T) (5%) met our marks. The highest step of one atom's removal didn't predict the measured activation energies of eight whole etches of Si and SiO₂, and missed our mark. Three of those, all by halogens or their atoms, had a stage for which no path to a stable product was found, and the other five were off by 0.8 eV on average (about 80%). RPBE has no dispersion term, so can put a state that dispersion binds, as it does a large adsorbed molecule, far too high. The methods' agreement is therefore also counted without it. A value “on a cluster” is a hybrid's on the slab, corrected to the named method on a cluster that is cut from it, and so isn't independent of that hybrid's."], "members": [{"member": "to *Si (a back bond)", "note": "Its own record lists a doubt.", "r²SCAN+rVV10": -0.26, "HSE06-D3(BJ)": -0.29, "rev-vdW-DF2": -0.29, "RPBE": 0.11, "ωB97M-V on a cluster": -0.19}, {"member": "to *SiH (a dimer bond)", "note": "Its own record lists a doubt. A search for the etchant's first reaction there has a record of its own.", "r²SCAN+rVV10": -0.26, "CCSD(T) on a cluster": -0.21, "HSE06-D3(BJ)": -0.29, "rev-vdW-DF2": -0.29, "RPBE": 0.11, "ωB97M-V on a cluster": -0.19}], "agreement": {"margin": 0.03, "all methods but RPBE and ωB97M-V on a cluster and CCSD(T) on a cluster": {"on_each_member's_sign": {"agree": 2, "disagree": 0}, "on_each_pair's_order": {"agree": 0, "disagree": 0, "too_close_to_tell": 1}}, "all methods": {"on_each_member's_sign": {"agree": 0, "disagree": 2}, "on_each_pair's_order": {"agree": 0, "disagree": 0, "too_close_to_tell": 1}}, "HSE06-D3(BJ) against r²SCAN+rVV10": {"on_each_member's_sign": {"agree": 2, "disagree": 0}, "on_each_pair's_order": {"agree": 0, "disagree": 0, "too_close_to_tell": 1}, "mean_difference": -0.03, "mean_absolute_difference_as_percent_of_the_mean_size": 11.5, "mean_absolute_difference_in_changes_between_members_as_percent_of_their_mean_size": null}, "rev-vdW-DF2 against r²SCAN+rVV10": {"on_each_member's_sign": {"agree": 2, "disagree": 0}, "on_each_pair's_order": {"agree": 0, "disagree": 0, "too_close_to_tell": 1}, "mean_difference": -0.03, "mean_absolute_difference_as_percent_of_the_mean_size": 11.5, "mean_absolute_difference_in_changes_between_members_as_percent_of_their_mean_size": null}, "RPBE against r²SCAN+rVV10": {"on_each_member's_sign": {"agree": 0, "disagree": 2}, "on_each_pair's_order": {"agree": 0, "disagree": 0, "too_close_to_tell": 1}, "mean_difference": 0.37, "mean_absolute_difference_as_percent_of_the_mean_size": 142.3, "mean_absolute_difference_in_changes_between_members_as_percent_of_their_mean_size": null}, "ωB97M-V on a cluster against r²SCAN+rVV10": {"on_each_member's_sign": {"agree": 2, "disagree": 0}, "on_each_pair's_order": {"agree": 0, "disagree": 0, "too_close_to_tell": 1}, "mean_difference": 0.07, "mean_absolute_difference_as_percent_of_the_mean_size": 26.9, "mean_absolute_difference_in_changes_between_members_as_percent_of_their_mean_size": null}}}, {"quantity": "the reaction energy, in eV", "methods_and_checks": ["Plane-wave PAW DFT on slabs in the DFT code, with no zero-point terms. A learned potential proposed the structures, r²SCAN+rVV10 converged them, and any other method is a single point on those. Where 17 saddles from the same search were set against experiments, mostly for small molecules on silicon and metals, r²SCAN+rVV10's energy from the gas was off by 0.38 eV on average (70% of their mean size), and too low in 16. Against seven measured activation energies of eliminations from silanes, halodisilanes and germanes in the gas, r²SCAN+rVV10 with zero-point terms was off by 0.18 eV on average (8%), and missed our mark on the changes between like reactions (0.28 eV off, or about 100% of their mean size). On those molecules ωB97M-V (7%) and CCSD(T) (5%) met our marks. The highest step of one atom's removal didn't predict the measured activation energies of eight whole etches of Si and SiO₂, and missed our mark. Three of those, all by halogens or their atoms, had a stage for which no path to a stable product was found, and the other five were off by 0.8 eV on average (about 80%). RPBE has no dispersion term, so can put a state that dispersion binds, as it does a large adsorbed molecule, far too high. The methods' agreement is therefore also counted without it. A value “on a cluster” is a hybrid's on the slab, corrected to the named method on a cluster that is cut from it, and so isn't independent of that hybrid's."], "members": [{"member": "to *Si (a back bond)", "note": "Its own record lists a doubt.", "r²SCAN+rVV10": -2.16, "HSE06-D3(BJ)": -2.13, "rev-vdW-DF2": -2.02, "RPBE": -1.21}, {"member": "to *SiH (a dimer bond)", "note": "Its own record lists a doubt. A search for the etchant's first reaction there has a record of its own. It's to the lowest product found. The path's own is -3.49 eV in r²SCAN+rVV10. ", "r²SCAN+rVV10": -3.66, "CCSD(T) on a cluster": -3.69, "HSE06-D3(BJ)": -3.66, "rev-vdW-DF2": -3.39, "RPBE": -2.75, "ωB97M-V on a cluster": -3.77}], "agreement": {"margin": 0.03, "all methods but RPBE and CCSD(T) on a cluster and ωB97M-V on a cluster": {"on_each_member's_sign": {"agree": 2, "disagree": 0}, "on_each_pair's_order": {"agree": 1, "disagree": 0}}, "all methods": {"on_each_member's_sign": {"agree": 2, "disagree": 0}, "on_each_pair's_order": {"agree": 1, "disagree": 0}}, "HSE06-D3(BJ) against r²SCAN+rVV10": {"on_each_member's_sign": {"agree": 2, "disagree": 0}, "on_each_pair's_order": {"agree": 1, "disagree": 0}, "mean_difference": 0.015, "mean_absolute_difference_as_percent_of_the_mean_size": 0.5, "mean_absolute_difference_in_changes_between_members_as_percent_of_their_mean_size": 2.0}, "rev-vdW-DF2 against r²SCAN+rVV10": {"on_each_member's_sign": {"agree": 2, "disagree": 0}, "on_each_pair's_order": {"agree": 1, "disagree": 0}, "mean_difference": 0.205, "mean_absolute_difference_as_percent_of_the_mean_size": 7.0, "mean_absolute_difference_in_changes_between_members_as_percent_of_their_mean_size": 8.7}, "RPBE against r²SCAN+rVV10": {"on_each_member's_sign": {"agree": 2, "disagree": 0}, "on_each_pair's_order": {"agree": 1, "disagree": 0}, "mean_difference": 0.93, "mean_absolute_difference_as_percent_of_the_mean_size": 32.0, "mean_absolute_difference_in_changes_between_members_as_percent_of_their_mean_size": 2.7}}}]}